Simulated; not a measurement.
{"formula": "TlTmTe2", "space_group": "R-3m", "property": "electronic permittivity and Born charges", "method": {"name": "HSE06 perturbation theory, with the ions held, on the structure from r²SCAN+rVV10", "program": "our DFT code", "known_error": "In our tests of HSE06 on 19 crystals without moments, the electronic permittivity was typically 2% from the measured one, and at worst 35% too low, but no tested crystal had 4f in the core."}, "notes": ["The indices and the reflectance, at normal incidence, hold well below the gap and above the vibrations, and the polarisability is by Clausius and Mossotti's relation. A single permittivity is a mean over directions, and the single index and the reflectance follow from the mean electronic permittivity. The principal indices are listed lowest first, and the birefringence is their spread.", "Tensors have x along a and y in the plane of a and b, and a Born tensor is that of the atom at its site's listed position, with a row for each direction of the field.", "The structure's stability wasn't tested in HSE06.", "The values leave out spin–orbit coupling.", "The remaining notes are on the crystal's structure and ground state.", "Tm is calculated as trivalent, with its 4f electrons held in the core, so their moment and levels are left out. Its PAW file is pslibrary's, regenerated with an added f projector that was set by agreement with VASP.", "Tm's empty 4f level may really lie below the conduction band, and narrow the gap.", "Without spin–orbit coupling, a narrow gap in r²SCAN+rVV10 of a compound of Sb, Te, Hg or Tl can be too wide as well as too narrow.", "With spin–orbit coupling a gap in r²SCAN+rVV10 is usually too narrow, so it needn't be nearer the real one than the gap without.", "The ground state's values with spin–orbit coupling are our DFT code's without it, plus the changes that VASP finds in r²SCAN, since our DFT code can't add it with our PAW files that hold 4f electrons in the core."], "caution": "Some of these results are doubtful; see the notes after them.", "structure": {"cell": {"a": 4.355, "c": 24.28}, "sites": [["Tl", "3a", 0, 0, 0], ["Tm", "3b", 0, 0, 0.5], ["Te", "6c", 0, 0, 0.2373]], "relaxed_in": "r²SCAN+rVV10", "starting_structure": "a calculated one from the Materials Project"}, "values": {"electronic_permittivity": 8.67, "refractive_index": 2.94, "principal_refractive_indices": [2.901, 2.901, 3.029], "birefringence": 0.128, "reflectance_below_the_gap": 0.243, "electronic_polarisability_Å3_per_formula_unit": 22.8, "electronic_permittivity_tensor": [[8.42, 0, 0], [0, 8.42, 0], [0, 0, 9.17]], "born_charges_e": [{"site": "Tl", "mean": 2.24, "tensor": [[1.74, 0, 0], [0, 1.74, 0], [0, 0, 3.23]]}, {"site": "Tm", "mean": 3.67, "tensor": [[4.17, 0, 0], [0, 4.17, 0], [0, 0, 2.66]]}, {"site": "Te", "mean": -2.95, "tensor": [[-2.96, 0, 0], [0, -2.96, 0], [0, 0, -2.95]]}]}, "ground_state": {"method": "r²SCAN+rVV10", "program": "our DFT code", "energy_above_hull_meV_per_atom": 0, "magnetic_order_without_4f_moments": "none"}, "notes_on_the_results": {"notes": ["The field's first k-mesh was too coarse, so HSE06's response is from a finer one.", "Where the gap without exact exchange is narrow or closed, as it is here, HSE06's electronic permittivity can be far off.", "The remaining notes are on the crystal's structure and ground state.", "The ground state's band edges weren't searched for again with spin–orbit coupling, so its gap with that may be too wide."]}, "run_times": {"this_property": ["Our DFT code, HSE06 single point (4 atoms, 32 k-points): 16 s on 16 vCPUs (AMD EPYC).", "Our DFT code, HSE06 DFPT permittivity and Born charges with their ground state (4 atoms, 32 k-points): 4.2 min on 16 vCPUs (AMD EPYC).", "Our DFT code, HSE06 DFPT permittivity and Born charges with their ground state (4 atoms, 196 k-points, 256-point k-mesh for the field's response in a reduced basis, 2,160-point k-mesh for the sum of the electric susceptibility, 3×3×3 k-mesh for the exact exchange in that response): 13 min on 32 vCPUs (Intel Xeon).", "Our DFT code, r²SCAN DFPT permittivity and Born charges with their ground state, 2 runs (4 atoms): 29 s (32 k-points) and 1.9 min (108 k-points, 864-point k-mesh for the field's response in a reduced basis, 1,176-point k-mesh for the sum of the electric susceptibility) on 4 vCPUs (AMD EPYC).", "Together these used 8.2 vCPU-hours."]}}